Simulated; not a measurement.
{"material": "amorphous Si₆₄Ba₃₆ oxide", "nominal_atomic_percent": {"Ba": 13.64, "O": 62.12, "Si": 24.24}, "how_its_cells_were_made": "The learned potential PET-MAD-S 1.6 cooled 6 melts of about 99 atoms (starting temperature 3900 to 4400 K) at 86 to 97 K/ps, with its pressure corrected to DFT's, to 45% of their starting temperature, and then to 300 K in a few ps. VASP, in r²SCAN+rVV10 without spin, then relaxed each glass's atoms and volume at 0 K. Springs kept the hot anions from pairing. So fast a quench leaves more disorder than a real glass has, and the composition may really crystallise or unmix.", "cell": "Number 5 of 6. One cell's values scatter about the glass's.", "atoms_in_the_cell": {"Ba": 14, "O": 62, "Si": 24}, "structure": {"method": "A learned potential's quench, last relaxed in r²SCAN+rVV10 by our DFT code.", "cubic_cell_side_angstrom": 11.445, "positions_angstrom": {"Ba": [[7.3, 2.17, 4.58], [1.04, 4.59, 9.95], [9.37, 6.45, 6.22], [10.91, 10.4, 10.86], [11.22, 4.48, 2.87], [6.4, 8.72, 7.58], [4.43, 10.14, 3.12], [4.11, 9.69, 10.63], [4.71, 1.14, 8.03], [5.67, 5.0, 9.26], [2.17, 3.68, 6.54], [3.94, 2.27, 0.97], [0.49, 0.03, 3.78], [1.86, 7.45, 4.69]], "O": [[4.25, 7.28, 1.0], [4.39, 5.66, 4.58], [2.91, 0.56, 10.46], [3.95, 3.14, 4.0], [10.33, 3.31, 0.26], [1.7, 9.16, 0.05], [7.79, 0.24, 6.95], [6.8, 4.98, 3.71], [5.62, 2.4, 10.28], [3.36, 5.36, 8.03], [6.18, 4.52, 6.29], [8.21, 10.12, 0.49], [6.07, 7.66, 2.77], [10.86, 10.96, 6.51], [3.08, 7.88, 7.09], [1.3, 3.12, 1.02], [11.09, 0.95, 1.44], [4.0, 10.18, 8.01], [6.57, 8.04, 0.17], [8.79, 9.11, 6.52], [5.25, 0.86, 4.48], [8.75, 7.68, 1.51], [1.12, 0.18, 8.49], [7.73, 1.21, 0.27], [9.46, 5.63, 10.89], [9.33, 3.91, 5.15], [11.08, 8.42, 1.44], [7.91, 1.67, 9.15], [10.64, 6.84, 9.0], [9.33, 10.83, 8.53], [0.29, 9.2, 8.39], [2.33, 2.56, 8.86], [4.24, 9.37, 5.44], [6.62, 10.8, 9.19], [2.9, 0.84, 3.28], [11.02, 3.87, 7.28], [7.88, 0.03, 2.65], [7.81, 3.66, 10.75], [0.37, 7.08, 6.73], [1.74, 7.11, 9.11], [1.93, 4.9, 4.17], [3.16, 1.5, 5.94], [6.31, 3.01, 2.05], [8.54, 4.49, 1.72], [3.61, 4.99, 2.14], [8.0, 6.4, 8.69], [7.17, 9.47, 4.15], [10.98, 6.94, 3.47], [6.52, 7.03, 5.28], [4.54, 7.42, 9.21], [8.63, 7.32, 3.84], [1.91, 9.08, 2.72], [9.04, 11.31, 4.95], [1.82, 10.06, 6.39], [3.27, 5.18, 11.04], [9.72, 9.54, 3.21], [0.08, 2.44, 5.0], [0.41, 1.62, 10.45], [6.28, 5.57, 1.12], [1.74, 6.74, 1.31], [5.72, 11.06, 1.04], [8.93, 8.2, 10.38]], "Si": [[10.56, 3.28, 5.9], [9.03, 4.25, 0.18], [3.43, 4.64, 3.71], [9.95, 7.94, 2.69], [7.28, 11.35, 1.1], [0.44, 7.58, 8.22], [5.95, 5.45, 5.05], [3.25, 6.91, 8.4], [0.65, 10.5, 7.45], [6.92, 4.45, 2.15], [9.19, 10.67, 6.64], [7.15, 7.85, 3.99], [1.28, 8.4, 1.39], [5.83, 7.1, 1.28], [8.13, 8.52, 0.3], [9.18, 6.73, 9.7], [3.35, 9.47, 6.74], [8.47, 10.41, 3.75], [3.78, 1.51, 4.46], [3.16, 6.02, 0.93], [7.89, 0.13, 8.6], [1.77, 1.24, 9.57], [0.11, 2.16, 0.54], [7.17, 2.16, 10.52]]}}, "density": {"method": "The volume that VASP's r²SCAN+rVV10 gave after the learned potential's quench.", "known_error": "It was 4% from the measured density (root mean square) in 45 oxide glasses and dense films.", "g_per_cm3": 3.98}, "thermal_conductivity": {"method": "Calculated by the harmonic theory of Allen and Feldman, in r²SCAN+rVV10 without spin, by our plane-wave PAW DFT code. That relaxed the cell's atoms again at its volume, to 0.003 eV/Å, and found its force constants by perturbation theory, at 500 eV and Γ. They were interpolated to 4×4×4 wavevectors, with the long-ranged forces of the Born charges. A mode's diffusivity sums its couplings to the others by the heat flux, and we gave that sum's delta function a Gaussian's standard deviation of 1.3 meV, which is four spacings of the lower half of the modes. The modes have Bose–Einstein statistics, and the structure is frozen at every temperature. Anharmonicity, the long free paths of sound waves, any electrons' heat and a film's interfaces are left out.", "known_error": "It usually reads low, and it failed its check on films. For about 55 bulk oxide glasses at room temperature, it gave a median 0.8 of the measured value, and 0.65 to 1.1 for eight in ten. About a quarter of those were measured as diffusivities, which we multiplied by our own heat capacities. For 19 oxide and nitride films the median was 0.8 too, but that range was 0.5 to 1.6, and it predicted the changes between one laboratory's films no better than assuming none. In–Zn and In–Ga–Zn oxides read 0.45 to 0.75, and no oxide of Hf or Zr could be checked. Other temperatures are nearly unchecked, and the cold values can be much lower still, as Si₃N₄'s was at 100 K.", "at_300_k_w_per_m_k": 0.531, "along_x_y_and_z_at_300_k_w_per_m_k": [0.551, 0.556, 0.487], "by_temperature_w_per_m_k": {"100 K": 0.307, "150 K": 0.393, "200 K": 0.454, "250 K": 0.498, "300 K": 0.531, "400 K": 0.578, "500 K": 0.607, "600 K": 0.626}}, "dielectric_response": {"method": "Perturbation theory in r²SCAN+rVV10 by our DFT code, on a shifted 2×2×2 mesh, with the ions' part from the harmonic modes at Γ. One soft mode can dominate that part in a cell.", "known_error": "These weren't themselves checked against measurements. In 356 oxide cells both constants were a median 2% above those of a method in VASP, whose static constant erred by about 25% against measured oxides. That one was 1.6 to 1.8 times too high for five of nine films with much La or Zr, and only 0.4 to 0.6 of the four highest measured constants, those of Nb₂O₅, SrTa₂O₆, LaLuO₃ and a bismuth borate.", "electronic_dielectric_constant": 2.77, "static_dielectric_constant": 10.8, "mean_born_charges_e": {"Ba": 2.64, "O": -1.81, "Si": 3.14}}, "run_times": ["r²SCAN+rVV10 relaxation, perturbation theory with a field and Allen–Feldman sums in our DFT code (100 atoms): 433 s on 16 vCPUs (AMD EPYC)."]}